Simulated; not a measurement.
{"formula": "Sc3Se3S", "space_group": "I4_132", "property": "orbital make-up of the electronic states", "method": {"name": "r²SCAN, with Löwdin's projections of the states", "program": "our DFT code", "known_error": "In our tests on 61 crystals, our DFT code and VASP agreed within 0.05 eV on a centre and 1 point on a share nine times in ten, but another choice of orbitals often changes a share by 10 to 60% of itself, and typically moves a centre by 0.1 eV, or by 0.3 for an early metal's d and 0.7 for a metal's p."}, "notes": ["Our DFT code projects the states on free atoms' orbitals, made orthogonal by Löwdin's method, and our own script averages over energy, so counts and shares are approximate.", "A shell's centre is the mean energy of the middle 80% of its filled states, over all its element's atoms, and its marks are the means around their 10% and 90% points. Its count includes its share of the bonds, so a formally empty shell has one too.", "Energies are from the Fermi level, and states are counted down to −17 eV. A shell may have gaps between its marks, so its centre is a mean and needn't be a level. Weight in a distant band can pull a mark far out, and the centre too.", "Densities of states are of both spins, and are converged to about 5%, except beside narrow peaks and in dips. Those at the Fermi level are averaged over about 0.1 eV, so beside a steep edge they take in its tail.", "The rest of the states lies in shells that aren't named, such as most elements' outer s, or in no orbital, as between the atoms. Most metals' empty p shells aren't projected on, so their neighbours' counts and shares take in part of that weight.", "The d shell of Sc is wide enough to take in part of the neighbours' states, so its weight in the filled states and at the Fermi level can be too high.", "These states are calculated without spin–orbit coupling, which would split Se 4p."], "values": {"filled_shells": {"Sc 3d": {"electrons_per_atom": 1.8, "centre_eV": null, "lower_mark_eV": null, "upper_mark_eV": -0.5}, "Se 4p": {"electrons_per_atom": 4.7, "centre_eV": -3.74, "lower_mark_eV": -5.3, "upper_mark_eV": -2.4}, "S 3p": {"electrons_per_atom": 4.8, "centre_eV": -5.38, "lower_mark_eV": -6.4, "upper_mark_eV": -3.7}}, "states_at_the_fermi_level_per_eV_per_atom": 0.42, "mean_states_per_eV_per_atom_in_ranges_from_the_fermi_level": {"−1.5 to 0 eV": 0.096, "−0.3 to 0 eV": 0.3, "0 to 0.3 eV": 0.38, "0 to 1.5 eV": 0.84}, "shares_at_the_fermi_level_percent": {"Sc 3d": 82, "Se 4p": 11, "S 3p": 1, "the rest": 5}, "states_at_the_fermi_level_per_eV_per_atom_of_its_element": {"Sc 3d": 0.8, "Se 4p": 0.11, "S 3p": 0.039}}, "structure": {"cell": {"a": 10.724}, "sites": [["Sc", "24g", 0.125, 0.1259, 0.3759], ["Se", "24h", 0.125, 0.3744, 0.8756], ["S", "8a", 0.125, 0.125, 0.125]], "relaxed_in": "r²SCAN", "starting_structure": "a calculated one from the Alexandria database"}, "ground_state": {"method": "r²SCAN", "program": "our DFT code", "energy_above_hull_meV_per_atom": 28, "magnetic_order": "none"}, "notes_on_the_results": {"notes": ["Part of Sc 3d lies far down, among the s bands, which pull its lower mark down to −9.7 eV, and can pull its centre too, which comes out at −3.79 eV, so neither is given as a value.", "Within 1.5 eV of the Fermi level the density of states, per eV and atom and averaged over about 0.1 eV, is highest (1.86) at the upper end of that range. Unaveraged, it is under 0.002, as in a gap or a very light band, from about −1.73 to −0.93 eV.", "The remaining notes are on the crystal's structure and ground state.", "The ground state's Fermi level lies about 0.9 eV above a gap of about 0.8 eV, with 4 electrons between them for every 28 atoms."]}, "run_times": {"this_property": ["Our DFT code, r²SCAN single point with density of states (28 atoms, 5×5×5 k-mesh, 9×9×9 k-mesh for the density of states): 92 s on 16 vCPUs (AMD EPYC)."]}}